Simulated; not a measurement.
{"formula": "ZrPd", "space_group": "Pmma", "property": "Bader charges", "method": {"name": "r²SCAN, with Bader's analysis of the density", "program": "our DFT code", "known_error": "In our tests on over 100 crystals, our DFT code's and VASP's mean charges of an element differed by 0.01 e in the median, and by about 0.3 e at most, in perchlorates, where our DFT code's match a calculation with all the electrons."}, "notes": ["A Bader charge is not an oxidation state: in a salt it's usually smaller, and in an alloy it also counts how the atoms share the space.", "Our own script averages the atoms' charges, and gives any maximum of the density on a bond between two like atoms of a non-metal or metalloid to those atoms.", "Electrons between the atoms, as in an electride, count as an atom's unless the density has a maximum there."], "structure": {"cell": {"a": 4.755, "b": 2.986, "c": 5.159}, "sites": [["Zr", "2e", 0.25, 0, 0.2151], ["Pd", "2f", 0.25, 0.5, 0.6873]], "relaxed_in": "r²SCAN", "starting_structure": "a calculated one from the Open Quantum Materials Database"}, "values": {"mean_charges_e": {"Zr": 1.4, "Pd": -1.4}, "mean_basin_volumes_Å3": {"Zr": 14.8, "Pd": 21.8}}, "ground_state": {"method": "r²SCAN", "program": "our DFT code", "energy_above_hull_meV_per_atom": 61, "magnetic_order": "none"}, "notes_on_the_results": {"notes": ["The remaining notes are on the crystal's structure and ground state.", "The crystal lies 61 meV per atom above another structure of this formula, one from the Materials Project in space group Cmcm."]}, "run_times": {"this_property": ["Our DFT code, r²SCAN single point with Bader charges (4 atoms, 2,904 k-points): 66 s on 4 vCPUs (Intel Xeon)."]}}